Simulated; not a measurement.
{"formula": "K3Dy3PaS8", "space_group": "R-3m", "property": "refractive index and optical absorption", "method": {"name": "r²SCAN+rVV10 by independent particles, moved to HSE06's gap, without excitons, local fields, phonons or spin–orbit coupling", "program": "our DFT code", "known_error": "We have no test on magnets or with 4f electrons held in the core, and in our tests on 54 other crystals with direct gaps over 1.2 eV, it missed the refractive index measured below the gap by 3% on average."}, "notes": ["Spin–orbit coupling, which is left out, splits a partly filled f shell, and may change the gap and this spectrum markedly.", "The onsets share the error of HSE06's gap. We have no test on such magnets, and in our tests on four magnetic dioxides of actinides HSE06 missed the measured gap by 0.3 eV on average.", "The remaining notes are on the crystal's structure and ground state.", "Few compounds of Pa have been made, so a missing competing phase is likelier than usual.", "Dy is calculated as trivalent, with its 4f electrons held in the core, so their moment and levels are left out. Its PAW file is pslibrary's, regenerated with an added f projector that was set by agreement with VASP.", "A partly filled 5f shell has several states in r²SCAN, and a calculation can end in one that is up to 0.1 eV per atom above the lowest, with another gap and another ranking of the magnetic orders.", "r²SCAN puts the filled 5f levels of protactinium too high and the empty ones too low, so the real gap may be much wider than r²SCAN's.", "The ground state's values with spin–orbit coupling are our DFT code's without it, plus the changes that VASP finds in r²SCAN, since our DFT code can't add it with our PAW files that hold 4f electrons in the core.", "r²SCAN+rVV10 can choose the wrong magnetic order, or give one to a crystal that really has none."], "caution": "Some of these results are doubtful; see the notes after them.", "structure": {"cell": {"a": 8.027, "c": 22.032}, "sites": [["K", "9d", 0.5, 0, 0.5], ["Dy", "9e", 0.5, 0, 0], ["Pa", "3a", 0, 0, 0], ["S", "6c", 0, 0, 0.266], ["S", "18h", 0.1662, 0.8338, 0.0668]], "relaxed_in": "r²SCAN+rVV10", "starting_structure": "a calculated one from the Alexandria database"}, "values": {"refractive_index_at_long_wavelengths": 2.11, "electronic_permittivity": 4.44, "refractive_index_at_589_nm": 2.23, "refractive_index_at_589_nm_by_polarisation": {"across c": 2.31, "along c": 2.07}, "birefringence_at_long_wavelengths": 0.145, "birefringence_at_589_nm": 0.246, "abbe_number": null, "onset_of_direct_absorption_at_1_per_μm_eV": 2.01, "onset_above_band_gap_eV": 0.17, "onset_of_direct_absorption_at_10_per_μm_eV": 4.63, "direct_absorption_at_589_nm_per_μm": 2.1, "efficiency_of_an_ideal_solar_cell_0.5_μm_thick_by_direct_absorption_percent": 16.1}, "ground_state": {"method": "r²SCAN+rVV10", "program": "our DFT code", "energy_above_hull_meV_per_atom": 21, "magnetic_order_without_4f_moments": "antiferromagnetic", "kind_of_order_is_decided_in_this_method": false}, "notes_on_the_results": {"notes": ["Every transition is moved up by 1.28 eV, which makes the least direct gap 1.84 eV, as in HSE06. That is also its band gap.", "The transition across r²SCAN+rVV10's least direct gap is forbidden or nearly so: its Kane energy 2|p|²/m is under 0.01 eV. The first transition at that point whose mean Kane energy is 1 eV or more lies 2.68 eV higher.", "The polarisations' onsets lie close together: their spread, from where one reaches 1 per μm to where all do, is 0.07 eV.", "Up to 9 eV, the mean ε₂, smoothed by 0.1 eV, has peaks of 0.43 at 2.2 eV, 0.26 at 3.2 eV, 6.2 at 5.2 eV and 7.0 at 8.3 eV.", "Light of 589 nm lies above the direct gap, so the index there is the real part of a complex one, which we haven't tested and which can change fast with the wavelength. The mean index doesn't rise from 656 nm to 486, where it is 2.22 and 2.15, so it has no Abbe number.", "Sunlight (AM1.5G) offers 18.7 mA/cm² above the band gap of 1.84 eV, of which a film 500 nm thick on a mirror, with no reflection at its front, absorbs 11.5. With only the radiative loss of a perfect absorber with that gap, a film's efficiency would be 16.1%. That is as uncertain as the absorption near the edge.", "The shift exceeds the gap that it corrects, so the strength of the absorption near the edge is uncertain. Where that absorption is strong, the index is uncertain too, even at long wavelengths. In a magnet one shift for all transitions is crude, and those within an ion's own shell, which colour many such crystals, are missing. With Pa, spin–orbit coupling could lower the edge by anything from almost nothing to about 1.2 eV, and no value from this spectrum is corrected for that. If p, d or f levels of Pa form a band edge, spin–orbit coupling mixes them, which can brighten a weak or forbidden transition, though not one that parity forbids. The 4f electrons of Dy are held in the core, so every transition from or to them is missing, and the real crystal can absorb light below these onsets. r²SCAN+rVV10 misplaces the f levels of Pa, so the transitions from or to them are unreliable.", "The order of its spins splits polarisations that the given structure makes alike, so the spread of the onsets is unsure, and the birefringence may owe something to that order.", "The remaining notes are on the crystal's structure and ground state.", "The ground state's moments on protactinium are the spins alone, without the orbital moments that spin–orbit coupling brings. The real moments on protactinium, and their order, may be quite different, or they may vanish.", "The magnetic order is undecided, since the lowest states are too close to rank with confidence. The spins lie 8.0 Å or more apart and hardly couple, so they would be paramagnetic at all but the lowest temperatures.", "The gap depends on the order: in r²SCAN+rVV10 and on the same k-points, another state, with a net moment of 1.0 μB per formula unit, has a gap that is 0.06 eV narrower.", "The ground state's band edges weren't searched for again with spin–orbit coupling, so its gap with that may be too wide."]}, "run_times": {"this_property": ["Our DFT code, HSE06 single point with band energies, 2 runs (30 atoms, 15 k-points, bands at 5 k-points, spin-polarised): 16 to 17 min each on 32 vCPUs (Intel Xeon).", "Our DFT code, PBEsol+U single point, 2 runs (30 atoms, 4 k-points, spin-polarised): 28 s to 5.8 min each on 4 vCPUs (Intel Xeon).", "Our DFT code, PBEsol+U search for the lowest filling of the orbitals (30 atoms, 4 k-points, spin-polarised, light settings): 49 s on 4 vCPUs (Intel Xeon).", "Our DFT code, r²SCAN+rVV10 single point with independent-particle optics, 2 runs (30 atoms, 64 k-points, spin-polarised): 1.8 min (1 k-point for the optics, 100 empty bands) and 79 min (200 empty bands, k·p interpolation between the k-points) on 16 vCPUs (Intel Xeon).", "Together these used 40 vCPU-hours."]}}